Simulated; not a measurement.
{"formula": "Np(IO3)4", "space_group": "P4_2/n", "property": "phonon spectrum", "method": {"name": "harmonic phonons by finite displacements in r²SCAN+rVV10", "program": "Our DFT code for the forces and phonopy 4.13 for the interpolation, with our own scripts for the force constants and sums", "known_error": "In our tests of r²SCAN, 11 of 136 crystals with a measured structure had an imaginary mode, and in 7 crystals whose lowest mode was at 20i to 73i cm⁻¹, VASP's lay within 9 cm⁻¹ of it."}, "notes": ["The force constants are from frozen waves at 6 distinct wavevectors, on a superlattice that is at least 10 Å across. One further wave was calculated apart, and the interpolation doesn't use it.", "The LO–TO splitting is from Born charges and ε∞ found by perturbation theory in our DFT code with PBEsol+U, on the crystal as relaxed in PBEsol+U, with a U of 4 eV on Np, so the longitudinal modes and the highest frequency are less sure than the rest.", "The optical frequencies at Γ are without the shift of the longitudinal modes.", "The zone's boundary is listed only where a wave doubles the cell.", "The dispersion's lines are in the reciprocal axes of the conventional cell, and run from Γ up to the wave that doubles the primitive cell. A point with * is interpolated, which is least sure for the lowest branches, and can make a real mode imaginary. At ζ = 0 the longitudinal modes have their shift for that direction. A mode with * that lies below the lowest calculated one may be the interpolation's own error. Only the lowest and the highest modes are listed, and … stands for the rest.", "A negative frequency is an imaginary one.", "Wavevectors q are in the reciprocal axes of the conventional cell.", "The vibrations are calculated without spin–orbit coupling, which can shift them with such heavy atoms.", "We haven't tested the vibrations of any compound of Np, Pu, Am or Cm against measurement.", "The remaining notes are on the crystal's structure and ground state.", "A partly filled 5f shell has several states in r²SCAN, and a calculation can end in one that is up to 0.1 eV per atom above the lowest, with another gap and another ranking of the magnetic orders.", "The ground state's moments on neptunium are the spins alone, without the orbital moments that spin–orbit coupling brings. The real moments on neptunium, and their order, may be quite different, or they may vanish.", "r²SCAN puts the filled 5f levels of neptunium too high and the empty ones too low, so the real gap may be much wider than r²SCAN's, as it was by 1.5 to 2 eV in our tests of three dioxides.", "With spin–orbit coupling a gap in r²SCAN+rVV10 is usually too narrow, so it needn't be nearer the real one than the gap without.", "r²SCAN+rVV10 can choose the wrong magnetic order, or give one to a crystal that really has none."], "caution": "Some of these results are doubtful; see the notes after them.", "structure": {"origin_choice": 2, "cell": {"a": 9.771, "c": 5.297}, "sites": [["Np", "2a", 0.25, 0.25, 0.25], ["I", "8g", 0.0289, 0.7488, 0.22], ["O", "8g", 0.0565, 0.3352, 0.0436], ["O", "8g", 0.0922, 0.326, 0.5514], ["O", "8g", 0.1259, 0.8356, 0.7545]], "relaxed_in": "r²SCAN+rVV10", "starting_structure": "a measured one from the Crystallography Open Database"}, "values": {"has_imaginary_modes": null, "highest_frequency_cm-1": 834, "optical_frequencies_at_gamma_cm-1": [14, 53, 53, 67, 67, 69, 75, 75, 83, 83, 85, 89, 89, 89, 100, 100, 116, 122, 124, 124, 124, 133, 133, 138, 147, 150, 154, 154, 167, 167, 169, 174, 181, 181, 181, 185, 185, 188, 188, 193, 203, 215, 215, 218, 218, 223, 223, 231, 255, 273, 287, 321, 321, 323, 329, 329, 329, 348, 350, 376, 377, 377, 385, 390, 390, 393, 400, 421, 421, 425, 429, 432, 444, 444, 446, 666, 666, 668, 668, 671, 679, 685, 685, 741, 741, 744, 747, 747, 784, 789, 804, 808, 810, 813, 813, 813, 816, 816, 829], "highest_longitudinal_frequency_at_gamma_cm-1": 833, "frequencies_at_zone_boundary_cm-1": {"M": [-4, -4, 22, 22, 57, 57, 59, 59, 72, 72, 77, 77, 79, 79, 89, 89, 100, 100, 115, 115, 123, 123, 135, 135, 136, 136, 144, 144, 149, 149, 153, 153, 161, 161, 168, 168, 177, 177, 189, 189, 197, 197, 200, 200, 208, 208, 221, 221, 243, 243, 246, 246, 274, 274, 320, 320, 326, 326, 334, 334, 346, 346, 379, 379, 379, 379, 395, 395, 404, 404, 423, 423, 423, 423, 441, 441, 448, 448, 666, 666, 672, 672, 673, 673, 685, 685, 743, 743, 747, 747, 786, 786, 802, 802, 806, 806, 811, 811, 815, 815, 833, 833], "X": [6, 6, 32, 32, 41, 41, 71, 71, 72, 72, 76, 76, 79, 79, 86, 86, 94, 94, 115, 115, 125, 125, 128, 128, 141, 141, 144, 144, 153, 153, 154, 154, 162, 162, 175, 175, 178, 178, 187, 187, 190, 190, 195, 195, 215, 215, 219, 219, 227, 227, 257, 257, 274, 274, 322, 322, 328, 328, 334, 334, 348, 348, 379, 379, 384, 384, 392, 392, 404, 404, 423, 423, 426, 426, 444, 444, 446, 446, 667, 667, 669, 669, 676, 676, 685, 685, 742, 742, 745, 745, 786, 786, 801, 801, 808, 808, 814, 814, 814, 814, 832, 832], "Z": [30, 30, 45, 45, 69, 69, 78, 78, 81, 81, 90, 90, 97, 97, 105, 105, 116, 116, 125, 125, 131, 131, 138, 138, 138, 138, 144, 144, 145, 145, 158, 158, 174, 174, 175, 175, 180, 180, 195, 195, 210, 210, 231, 231, 246, 246, 253, 253, 254, 254, 254, 254, 287, 287, 306, 306, 316, 316, 323, 323, 342, 342, 373, 373, 380, 380, 390, 390, 408, 408, 416, 416, 422, 422, 429, 429, 430, 430, 690, 690, 691, 691, 703, 703, 735, 735, 743, 743, 743, 743, 751, 751, 796, 796, 797, 797, 804, 804, 812, 812, 818, 818], "A": [36, 36, 43, 43, 50, 76, 76, 76, 83, 88, 88, 88, 92, 93, 103, 108, 118, 124, 127, 131, 131, 132, 137, 137, 137, 138, 142, 142, 147, 147, 155, 158, 168, 178, 178, 185, 185, 186, 191, 192, 206, 207, 236, 236, 237, 238, 238, 239, 265, 265, 270, 270, 270, 272, 303, 308, 315, 315, 323, 323, 341, 343, 370, 377, 389, 389, 389, 389, 406, 407, 410, 410, 423, 425, 425, 430, 430, 434, 685, 692, 696, 696, 702, 702, 724, 737, 743, 745, 747, 747, 755, 755, 791, 800, 800, 800, 801, 801, 801, 812, 816, 821], "R": [37, 37, 44, 44, 65, 65, 77, 77, 79, 79, 91, 91, 96, 96, 107, 107, 115, 115, 127, 127, 134, 134, 136, 136, 140, 140, 145, 145, 148, 148, 158, 158, 169, 169, 179, 179, 183, 183, 195, 195, 201, 201, 236, 236, 240, 240, 246, 246, 256, 256, 269, 269, 280, 280, 309, 309, 314, 314, 322, 322, 341, 341, 373, 373, 385, 385, 390, 390, 408, 408, 409, 409, 422, 422, 429, 429, 432, 432, 688, 688, 696, 696, 700, 700, 735, 735, 742, 742, 746, 746, 753, 753, 796, 796, 799, 799, 801, 801, 811, 811, 819, 819]}, "dispersion_cm-1": {"(ζ, 0, 0)": {"ζ = 0": [0, 0, 0, 14, 53, 53, 67, 68, 69, 75, 75, 83, 83, 85, 89, 89, 89, 100, 102, 116, "…", 813, 813, 816, 816, 829, 833], "ζ = 1/4*": [-3, 10, 17, 22, 47, 51, 67, 68, 74, 74, 75, 81, 81, 82, 86, "…", 814, 815, 815, 830, 833], "ζ = 1/2": [6, 6, 32, 32, 41, 41, 71, 71, 72, 72, 76, 76, 79, 79, 86, 86, 94, 94, 115, 115, 125, 125, 128, 128, 141, 141, 144, 144, 153, 153, "…", 801, 801, 808, 808, 814, 814, 815, 815, 832, 832]}, "(ζ, ζ, 0)": {"ζ = 0": [0, 0, 0, 14, 53, 53, 67, 68, 69, 75, 75, 83, 83, 85, 89, 89, 89, 100, 102, 116, "…", 813, 813, 816, 816, 829, 833], "ζ = 1/4*": [-4, 7, 12, 36, 39, 53, 64, 71, 71, 74, 74, 76, 81, 81, 88, "…", 813, 816, 816, 831, 833], "ζ = 1/2": [-4, -4, 22, 22, 57, 57, 59, 59, 72, 72, 77, 77, 79, 79, 89, 89, 100, 100, 115, 115, 123, 123, 135, 135, 136, 136, 145, 145, 149, 149, "…", 802, 802, 806, 806, 811, 811, 815, 815, 833, 833]}, "(0, 0, ζ)": {"ζ = 0": [0, 0, 0, 14, 53, 53, 67, 67, 69, 75, 75, 83, 83, 85, 89, 89, 89, 100, 100, 116, 122, 124, 124, "…", 812, 813, 813, 813, 816, 816, 829], "ζ = 1/6*": [-9, -9, 42, 46, 48, 48, 68, 68, 71, 85, 88, 88, 88, 90, 92, 92, 100, 111, 111, 111, 119, "…", 808, 808, 812, 813, 816, 816, 826], "ζ = 1/4*": [10, 10, 45, 45, 58, 63, 69, 69, 73, 87, 87, 89, 91, 96, 102, 102, 106, 108, 115, 119, "…", 806, 811, 815, 815, 815, 823], "ζ = 1/2": [30, 30, 45, 45, 69, 69, 78, 78, 81, 81, 90, 90, 97, 97, 105, 105, 116, 116, 125, 125, 131, 131, 138, 138, 138, 138, 144, 144, 145, 145, "…", 796, 796, 797, 797, 804, 804, 812, 812, 818, 818]}}, "density_of_states": {"bin_width_cm-1": 50, "percent_of_modes": [4, 11, 13, 12, 8, 4, 8, 6, 10, 0, 0, 0, 0, 6, 5, 4, 8], "percent_imaginary": 0.1}, "mean_frequency_cm-1": null, "zero_point_energy_meV_per_atom": null, "vibrational_entropy_J_per_K_mol_atoms": null, "isochoric_heat_capacity_J_per_K_mol_atoms": null}, "ground_state": {"method": "r²SCAN+rVV10", "program": "our DFT code", "energy_above_hull_meV_per_atom": 6, "magnetic_order": "ferromagnetic", "kind_of_order_is_decided_in_this_method": false}, "notes_on_the_results": {"notes": ["It isn't settled whether any mode is imaginary. The lowest calculated mode is 4i cm⁻¹ at q = (1/3, 1/3, 0). That mode's stiffness is within the calculation's noise of zero. It has 54% of its kinetic energy on I, 26% on Np and 20% on O, and moves the atoms mostly along c.", "The sums over the modes don't count as values, since they need every mode to be real, which is in doubt. With every imaginary mode taken as a real one of the same size, the sums over the zone give a mean frequency of 346 cm⁻¹, a zero-point energy of 64.3 meV per atom, and at 298 K an entropy of 23.8 and a heat capacity of 19.2 J/(K·mol of atoms). The lowest gap in the spectrum runs from 287 to 303 cm⁻¹.", "The forces are those of its calculated ferromagnetic order at 0 K.", "The remaining notes are on the crystal's structure and ground state.", "The magnetic order is undecided, since the lowest states are too close to rank with confidence.", "The ground state's band edges weren't searched for again with spin–orbit coupling, so its gap with that may be too wide."]}, "run_times": {"this_property": ["Our DFT code, r²SCAN+rVV10 single point, 171 runs (spin-polarised): from 51 s (34 atoms, 54 k-points) to 78 min (102 atoms, 18 k-points) on 16 vCPUs, summing to 62 h.", "Our DFT code, PBEsol+U single point, 2 runs (34 atoms, 24 k-points, spin-polarised): 49 s to 1.8 min each on 4 vCPUs (Intel Xeon).", "Our DFT code, PBEsol+U search for the lowest filling of the orbitals (34 atoms, 8 k-points, spin-polarised, light settings): 4.8 min on 4 vCPUs (Intel Xeon).", "Our DFT code, PBEsol+U relaxation, 2 runs (34 atoms, spin-polarised): 72 s (72 k-points, 2 steps) and 99 s (24 k-points, 13 steps) on 16 vCPUs.", "Our DFT code, PBEsol+U single point with band energies, 3 runs (34 atoms, 72 k-points, spin-polarised): from 24 s (bands at 19 k-points) to 65 s (bands at 10 k-points) on 16 vCPUs, summing to 2.1 min.", "Our DFT code, PBEsol+U DFPT permittivity and Born charges with their ground state (34 atoms, 45 k-points, 96-point k-mesh for the field's response in a reduced basis, spin-polarised): 5.7 min on 32 vCPUs (Intel Xeon).", "phonopy, phonon spectrum and thermal properties from given force constants (34 atoms): 6 s on 4 vCPUs (AMD EPYC).", "phonopy, phonon density of states from given force constants (34 atoms): 2 s on 4 vCPUs (AMD EPYC).", "phonopy, phonon dispersion from given force constants (34 atoms): 2 s on 4 vCPUs (AMD EPYC).", "Together these used 992 vCPU-hours."]}}